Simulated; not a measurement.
{"formula": "CuInO2", "space_group": "R-3m", "property": "the optical frequencies, with the atoms that move in each", "method": {"name": "lattice dynamics at Γ, starting from the crystal as relaxed in r²SCANh", "program": "our DFT code", "run_in": "r²SCANh", "as_run": ["Our DFT code calculated the vibrations at Γ by perturbation theory in r²SCANh, for the relaxed crystal."], "in_general": "The harmonic frequencies at the zone centre of the primitive cell are calculated in the ground state's own method and magnetic order, for a metal or an insulator. They leave out the longitudinal shift, anharmonicity and the rest of the zone, so they can't show that a crystal is stable. Against 15 or more crystals' measurements, r²SCAN's and HSE06's highest frequency was typically 2 or 3% off, more if soft. Our DFT code gives the force constants, or VASP the forces on displaced atoms, from which our own scripts take them. The scripts impose the crystal's symmetry and the acoustic sum rule, and find the modes."}, "notes": ["Our DFT code calculated the vibrations at Γ by perturbation theory in r²SCANh, for the relaxed crystal."], "values": {"lowest_optical_vibration_at_Γ_in_cm⁻¹": 128, "highest_vibration_at_Γ_without_the_longitudinal_shift_in_cm⁻¹": 685}, "structure": {"cell": {"a": 3.297, "c": 17.292}, "sites": [["Cu", "3a", 0, 0, 0], ["In", "3b", 0, 0, 0.5], ["O", "6c", 0, 0, 0.1057]], "relaxed_in": "r²SCANh", "starting_structure": "a measured one from the Crystallography Open Database"}, "notes_on_the_results": {"notes": ["Optical vibrations at Γ in cm⁻¹, each with the element that has the largest share of its kinetic energy: 128 (×2, 68% Cu), 277 (48% Cu), 351 (×2, 100% O), 383 (×2, 83% O), 624 (77% O), 685 (100% O). In a polar crystal these are the transverse frequencies.", "Each element's frequency in cm⁻¹, if one of its atoms moved in every primitive cell, all in step, with the other atoms held, as a root mean square over sites and directions: Cu 221, In 177 and O 459. That leaves out the forces between an atom and its own copies, the nearest 3.3 Å away, so an atom that moved alone could be far faster. The root mean square of all the frequencies at Γ, with the three acoustic ones as zero, is 354 cm⁻¹."]}, "run_times": {"this_calculation": ["Our DFT code, r²SCANh DFPT Γ-point phonons with their ground state (4 atoms, 500 k-points): 2.5 min on 16 vCPUs (AMD EPYC)."]}}